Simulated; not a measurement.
{"material": "amorphous B₀.₉Sc₀.₁O₁.₅ on GaN", "family": "amorphous insulators on GaN and silicon carbide", "design": {"channel": "GaN", "host": "B", "guest": "Sc", "share": 0.1, "nitrogen": 0}, "what": "one periodic stack of amorphous B₀.₉Sc₀.₁O₁.₅ and GaN(0001), with two interfaces", "formula": "Ga120Sc5B49H18N120O90", "method": "Quenched from the melt with the learned potential PET-MAD, and partly relaxed in r²SCAN with the channel's inner planes held. The barriers use this stack's line-up, HSE06 edges for the channel, and dielectric-dependent PBE0 edges for the vibrating glass. The channel is two mirrored halves, whose backs are capped with hydrogen and face each other across a gap.", "check_against_measurements": {"summary": "Barriers for holes were compared with 18 photoemission values from three groups, mostly of simple oxides on GaN. A change of insulator within one group's values was 0.63 eV off, against 1.03 eV for predicting no change, but among the metal oxides alone it was hardly better than predicting no change. Barriers for electrons failed the same check (1.6 eV off, no better than no change), and oxynitrides, the interface's own dipole and the other properties are unchecked.", "properties": {"barrier for holes": {"bar": "missed, with an error in a change of 0.63 eV, where 0.5 was allowed and predicting no change gives 1.03", "least_change_taken_as_resolved": "0.65 eV"}}, "failed": {"barrier for electrons": "an error in a change of 1.63 eV, against a bar of 0.50 and 1.60 for predicting no change"}}, "known_limit": "Against 12 measured cases on GaN and SiC, ten of this method's conduction edges were within about 0.8 eV, as often high as low. MgO's was about 3 eV too low, and that of an oxide of Al and Ti 1.5 eV too high. So a change in the barrier for electrons between insulators was no better than predicting none.", "caveats": ["By our own rule, a cell is partly crystallised if its cations' strongest Bragg peak is over half a perfect crystal's. Glassy ones have 0.15 to 0.4 of it, and some lie between.", "The hybrid's gaps of these glasses can miss those of real films by about 2 eV either way. Silica's is 9.9 eV against a measured 8.9 (Afanas'ev and Stesmans, 2000), and MgO's barriers on GaN are 2.3 eV for holes and 0.1 for electrons, against a measured 1.2 and 2.8 (Supardan and colleagues, 2019)."], "quench_ps": 13.8, "partly_crystallised": false, "strongest_bragg_peak_of_the_cations": 0.15, "barriers_ev": {"electrons": 4.357, "holes": 2.389}, "r2scan_gap_at_one_k_point_ev": 2.422, "largest_force_left_ev_angstrom": 0.103, "structure_from_learned_potential": {"lattice_angstrom": [[9.567, 5.524, 0.0], [-9.567, 5.524, 0.0], [0.0, 0.0, 46.864]], "sites_fractional": [["Ga", 0.0082, 0.4983, 0.5978], ["Ga", 0.1595, 0.8297, 0.5997], ["Ga", 0.9893, 0.9961, 0.6002], ["Ga", 0.162, 0.3283, 0.5973], ["Ga", 0.3375, 0.6688, 0.5989], ["Ga", 0.3416, 0.1668, 0.5995], ["Ga", 0.4971, 0.5011, 0.5991], ["Ga", 0.6661, 0.8359, 0.5956], ["Ga", 0.4948, 0.9923, 0.6001], ["Ga", 0.6761, 0.3393, 0.5974], ["Ga", 0.8327, 0.6646, 0.5968], ["Ga", 0.8272, 0.1661, 0.5978], ["N", 0.1715, 0.6701, 0.5853], ["N", 0.3286, 0.9938, 0.5858], ["N", 0.1667, 0.1616, 0.5869], ["N", 0.3278, 0.4966, 0.5852], ["N", 0.4989, 0.8308, 0.583], ["N", 0.5062, 0.3391, 0.5858], ["N", 0.6657, 0.6657, 0.5853], ["N", 0.8316, 0.004, 0.5836], ["N", 0.6585, 0.1642, 0.5853], ["N", 0.8422, 0.5034, 0.5835], ["N", 0.9961, 0.835, 0.5851], ["N", 0.9962, 0.3272, 0.5838], ["Ga", 0.1679, 0.6679, 0.5436], ["Ga", 0.3327, 0.9985, 0.544], ["Ga", 0.1665, 0.1652, 0.5441], ["Ga", 0.3325, 0.5001, 0.5434], ["Ga", 0.4993, 0.8332, 0.5425], ["Ga", 0.5008, 0.3341, 0.5436], ["Ga", 0.6664, 0.6663, 0.5432], ["Ga", 0.8339, 0.0011, 0.5427], ["Ga", 0.6649, 0.1655, 0.5435], ["Ga", 0.8348, 0.5004, 0.5425], ["Ga", 0.0002, 0.8343, 0.5435], ["Ga", 0.9993, 0.3324, 0.5427], ["N", 0.0, 0.5, 0.5296], ["N", 0.1667, 0.8333, 0.5296], ["N", 0.0, 0.0, 0.5296], ["N", 0.1667, 0.3333, 0.5296], ["N", 0.3333, 0.6667, 0.5296], ["N", 0.3333, 0.1667, 0.5296], ["N", 0.5, 0.5, 0.5296], ["N", 0.6667, 0.8333, 0.5296], ["N", 0.5, 0.0, 0.5296], ["N", 0.6667, 0.3333, 0.5296], ["N", 0.8333, 0.6667, 0.5296], ["N", 0.8333, 0.1667, 0.5296], ["Ga", 0.0, 0.5, 0.4879], ["Ga", 0.1667, 0.8333, 0.4879], ["Ga", 0.0, 0.0, 0.4879], ["Ga", 0.1667, 0.3333, 0.4879], ["Ga", 0.3333, 0.6667, 0.4879], ["Ga", 0.3333, 0.1667, 0.4879], ["Ga", 0.5, 0.5, 0.4879], ["Ga", 0.6667, 0.8333, 0.4879], ["Ga", 0.5, 0.0, 0.4879], ["Ga", 0.6667, 0.3333, 0.4879], ["Ga", 0.8333, 0.6667, 0.4879], ["Ga", 0.8333, 0.1667, 0.4879], ["N", 0.1667, 0.6667, 0.4742], ["N", 0.3333, 1.0, 0.4742], ["N", 0.1667, 0.1667, 0.4742], ["N", 0.3333, 0.5, 0.4742], ["N", 0.5, 0.8333, 0.4742], ["N", 0.5, 0.3333, 0.4742], ["N", 0.6667, 0.6667, 0.4742], ["N", 0.8333, 1.0, 0.4742], ["N", 0.6667, 0.1667, 0.4742], ["N", 0.8333, 0.5, 0.4742], ["N", 0.0, 0.8333, 0.4742], ["N", 1.0, 0.3333, 0.4742], ["Ga", 0.1667, 0.6667, 0.4324], ["Ga", 0.3333, 1.0, 0.4324], ["Ga", 0.1667, 0.1667, 0.4324], ["Ga", 0.3333, 0.5, 0.4324], ["Ga", 0.5, 0.8333, 0.4324], ["Ga", 0.5, 0.3333, 0.4324], ["Ga", 0.6667, 0.6667, 0.4324], ["Ga", 0.8333, 1.0, 0.4324], ["Ga", 0.6667, 0.1667, 0.4324], ["Ga", 0.8333, 0.5, 0.4324], ["Ga", 0.0, 0.8333, 0.4324], ["Ga", 1.0, 0.3333, 0.4324], ["N", 0.0, 0.5, 0.4188], ["N", 0.1667, 0.8333, 0.4188], ["N", 0.0, 0.0, 0.4188], ["N", 0.1667, 0.3333, 0.4188], ["N", 0.3333, 0.6667, 0.4188], ["N", 0.3333, 0.1667, 0.4188], ["N", 0.5, 0.5, 0.4188], ["N", 0.6667, 0.8333, 0.4188], ["N", 0.5, 0.0, 0.4188], ["N", 0.6667, 0.3333, 0.4188], ["N", 0.8333, 0.6667, 0.4188], ["N", 0.8333, 0.1667, 0.4188], ["Ga", 0.0, 0.5, 0.377], ["Ga", 0.1667, 0.8333, 0.377], ["Ga", 0.0, 0.0, 0.377], ["Ga", 0.1667, 0.3333, 0.377], ["Ga", 0.3333, 0.6667, 0.377], ["Ga", 0.3333, 0.1667, 0.377], ["Ga", 0.5, 0.5, 0.377], ["Ga", 0.6667, 0.8333, 0.377], ["Ga", 0.5, 0.0, 0.377], ["Ga", 0.6667, 0.3333, 0.377], ["Ga", 0.8333, 0.6667, 0.377], ["Ga", 0.8333, 0.1667, 0.377], ["N", 0.1667, 0.6667, 0.3634], ["N", 0.3333, 1.0, 0.3634], ["N", 0.1667, 0.1667, 0.3634], ["N", 0.3333, 0.5, 0.3634], ["N", 0.5, 0.8333, 0.3634], ["N", 0.5, 0.3333, 0.3634], ["N", 0.6667, 0.6667, 0.3634], ["N", 0.8333, 1.0, 0.3634], ["N", 0.6667, 0.1667, 0.3634], ["N", 0.8333, 0.5, 0.3634], ["N", 0.0, 0.8333, 0.3634], ["N", 1.0, 0.3333, 0.3634], ["H", 0.3333, 1.0, 0.3416], ["H", 0.1667, 0.1667, 0.3416], ["H", 0.3333, 0.5, 0.3416], ["H", 0.5, 0.8333, 0.3416], ["H", 0.6667, 0.6667, 0.3416], ["H", 0.6667, 0.1667, 0.3416], ["H", 0.8333, 0.5, 0.3416], ["H", 0.0, 0.8333, 0.3416], ["H", 1.0, 0.3333, 0.3416], ["Ga", 0.9983, 0.4975, 0.0008], ["Ga", 0.1708, 0.8326, 0.9994], ["Ga", 0.9957, 0.999, 0.0005], ["Ga", 0.1664, 0.3313, 0.002], ["Ga", 0.3282, 0.6555, 0.0004], ["Ga", 0.3357, 0.1653, 0.0003], ["Ga", 0.5059, 0.5016, 0.9992], ["Ga", 0.6581, 0.8314, 0.9997], ["Ga", 0.5048, 0.0022, 0.0032], ["Ga", 0.6622, 0.3337, 0.0015], ["Ga", 0.8363, 0.676, 0.0003], ["Ga", 0.8332, 0.17, 0.999], ["N", 0.1651, 0.6623, 0.0135], ["N", 0.3348, 0.9981, 0.0142], ["N", 0.1657, 0.1624, 0.013], ["N", 0.3373, 0.4954, 0.0145], ["N", 0.491, 0.8259, 0.0145], ["N", 0.4982, 0.3342, 0.0144], ["N", 0.6674, 0.6708, 0.0137], ["N", 0.827, 0.0001, 0.0127], ["N", 0.6723, 0.1746, 0.0151], ["N", 0.8307, 0.5043, 0.0126], ["N", 0.006, 0.8374, 0.0138], ["N", 0.9998, 0.3318, 0.0146], ["Ga", 0.1669, 0.6662, 0.0552], ["Ga", 0.333, 0.9994, 0.0556], ["Ga", 0.1668, 0.1659, 0.0552], ["Ga", 0.3346, 0.4997, 0.0557], ["Ga", 0.4986, 0.8315, 0.0557], ["Ga", 0.4996, 0.3339, 0.0557], ["Ga", 0.6664, 0.6671, 0.0552], ["Ga", 0.832, 0.0002, 0.055], ["Ga", 0.6684, 0.1684, 0.0561], ["Ga", 0.833, 0.5008, 0.0551], ["Ga", 0.0013, 0.834, 0.0553], ["Ga", 0.9997, 0.3329, 0.0557], ["N", 0.0, 0.5, 0.0691], ["N", 0.1667, 0.8333, 0.0691], ["N", 0.0, 0.0, 0.0691], ["N", 0.1667, 0.3333, 0.0691], ["N", 0.3333, 0.6667, 0.0691], ["N", 0.3333, 0.1667, 0.0691], ["N", 0.5, 0.5, 0.0691], ["N", 0.6667, 0.8333, 0.0691], ["N", 0.5, 0.0, 0.0691], ["N", 0.6667, 0.3333, 0.0691], ["N", 0.8333, 0.6667, 0.0691], ["N", 0.8333, 0.1667, 0.0691], ["Ga", 0.0, 0.5, 0.1108], ["Ga", 0.1667, 0.8333, 0.1108], ["Ga", 0.0, 0.0, 0.1108], ["Ga", 0.1667, 0.3333, 0.1108], ["Ga", 0.3333, 0.6667, 0.1108], ["Ga", 0.3333, 0.1667, 0.1108], ["Ga", 0.5, 0.5, 0.1108], ["Ga", 0.6667, 0.8333, 0.1108], ["Ga", 0.5, 0.0, 0.1108], ["Ga", 0.6667, 0.3333, 0.1108], ["Ga", 0.8333, 0.6667, 0.1108], ["Ga", 0.8333, 0.1667, 0.1108], ["N", 0.1667, 0.6667, 0.1245], ["N", 0.3333, 1.0, 0.1245], ["N", 0.1667, 0.1667, 0.1245], ["N", 0.3333, 0.5, 0.1245], ["N", 0.5, 0.8333, 0.1245], ["N", 0.5, 0.3333, 0.1245], ["N", 0.6667, 0.6667, 0.1245], ["N", 0.8333, 1.0, 0.1245], ["N", 0.6667, 0.1667, 0.1245], ["N", 0.8333, 0.5, 0.1245], ["N", 0.0, 0.8333, 0.1245], ["N", 1.0, 0.3333, 0.1245], ["Ga", 0.1667, 0.6667, 0.1663], ["Ga", 0.3333, 1.0, 0.1663], ["Ga", 0.1667, 0.1667, 0.1663], ["Ga", 0.3333, 0.5, 0.1663], ["Ga", 0.5, 0.8333, 0.1663], ["Ga", 0.5, 0.3333, 0.1663], ["Ga", 0.6667, 0.6667, 0.1663], ["Ga", 0.8333, 1.0, 0.1663], ["Ga", 0.6667, 0.1667, 0.1663], ["Ga", 0.8333, 0.5, 0.1663], ["Ga", 0.0, 0.8333, 0.1663], ["Ga", 1.0, 0.3333, 0.1663], ["N", 0.0, 0.5, 0.1799], ["N", 0.1667, 0.8333, 0.1799], ["N", 0.0, 0.0, 0.1799], ["N", 0.1667, 0.3333, 0.1799], ["N", 0.3333, 0.6667, 0.1799], ["N", 0.3333, 0.1667, 0.1799], ["N", 0.5, 0.5, 0.1799], ["N", 0.6667, 0.8333, 0.1799], ["N", 0.5, 0.0, 0.1799], ["N", 0.6667, 0.3333, 0.1799], ["N", 0.8333, 0.6667, 0.1799], ["N", 0.8333, 0.1667, 0.1799], ["Ga", 0.0, 0.5, 0.2217], ["Ga", 0.1667, 0.8333, 0.2217], ["Ga", 0.0, 0.0, 0.2217], ["Ga", 0.1667, 0.3333, 0.2217], ["Ga", 0.3333, 0.6667, 0.2217], ["Ga", 0.3333, 0.1667, 0.2217], ["Ga", 0.5, 0.5, 0.2217], ["Ga", 0.6667, 0.8333, 0.2217], ["Ga", 0.5, 0.0, 0.2217], ["Ga", 0.6667, 0.3333, 0.2217], ["Ga", 0.8333, 0.6667, 0.2217], ["Ga", 0.8333, 0.1667, 0.2217], ["N", 0.1667, 0.6667, 0.2353], ["N", 0.3333, 1.0, 0.2353], ["N", 0.1667, 0.1667, 0.2353], ["N", 0.3333, 0.5, 0.2353], ["N", 0.5, 0.8333, 0.2353], ["N", 0.5, 0.3333, 0.2353], ["N", 0.6667, 0.6667, 0.2353], ["N", 0.8333, 1.0, 0.2353], ["N", 0.6667, 0.1667, 0.2353], ["N", 0.8333, 0.5, 0.2353], ["N", 0.0, 0.8333, 0.2353], ["N", 1.0, 0.3333, 0.2353], ["H", 0.3333, 1.0, 0.2571], ["H", 0.1667, 0.1667, 0.2571], ["H", 0.3333, 0.5, 0.2571], ["H", 0.5, 0.8333, 0.2571], ["H", 0.6667, 0.6667, 0.2571], ["H", 0.6667, 0.1667, 0.2571], ["H", 0.8333, 0.5, 0.2571], ["H", 0.0, 0.8333, 0.2571], ["H", 1.0, 0.3333, 0.2571], ["O", 0.7281, 0.985, 0.7684], ["O", 0.7347, 0.6411, 0.7299], ["O", 0.4113, 0.0397, 0.7234], ["O", 0.875, 0.2165, 0.9587], ["O", 0.8432, 0.6388, 0.6364], ["B", 0.881, 0.3404, 0.9501], ["O", 0.1022, 0.716, 0.9145], ["O", 0.5417, 0.5151, 0.9604], ["O", 0.2047, 0.577, 0.9064], ["O", 0.8104, 0.1821, 0.6368], ["O", 0.3249, 0.0932, 0.6826], ["B", 0.9859, 0.1175, 0.8195], ["B", 0.2873, 0.9487, 0.7364], ["O", 0.0838, 0.316, 0.9017], ["O", 0.6252, 0.659, 0.803], ["B", 0.3885, 0.5084, 0.7018], ["O", 0.7812, 0.4547, 0.8601], ["B", 0.3098, 0.654, 0.7782], ["Sc", 0.5798, 0.0532, 0.8987], ["B", 0.9644, 0.5226, 0.7329], ["O", 0.4748, 0.9185, 0.8686], ["O", 0.5306, 0.6107, 0.7554], ["O", 0.2102, 0.1522, 0.6472], ["O", 0.105, 0.7888, 0.6377], ["O", 0.7312, 0.1436, 0.7335], ["B", 0.4817, 0.1855, 0.9481], ["Sc", 0.9551, 0.146, 0.9238], ["B", 0.4741, 0.2383, 0.8575], ["B", 0.397, 0.2639, 0.8098], ["Sc", 0.7338, 0.8341, 0.8923], ["O", 0.9343, 0.6958, 0.8652], ["O", 0.5399, 0.2647, 0.7028], ["B", 0.7385, 0.6406, 0.7998], ["B", 0.6001, 0.6122, 0.7314], ["O", 0.7648, 0.2584, 0.8348], ["O", 0.0676, 0.2021, 0.7966], ["O", 0.496, 0.2793, 0.8289], ["O", 0.159, 0.9411, 0.925], ["O", 0.4177, 0.6567, 0.793], ["O", 0.7858, 0.9522, 0.6786], ["B", 0.3099, 0.1463, 0.7609], ["B", 0.4134, 0.5704, 0.6506], ["O", 0.0265, 0.3707, 0.677], ["O", 0.9248, 0.6144, 0.7417], ["O", 0.9652, 0.2404, 0.7199], ["O", 0.9612, 0.4368, 0.8085], ["O", 0.3408, 0.5244, 0.6759], ["O", 0.5355, 0.8401, 0.678], ["B", 0.703, 0.3772, 0.9369], ["O", 0.698, 0.4539, 0.6745], ["B", 0.1037, 0.5059, 0.8099], ["O", 0.2092, 0.8123, 0.7293], ["B", 0.8092, 0.508, 0.6555], ["B", 0.4284, 0.1317, 0.7024], ["Sc", 0.4597, 0.6783, 0.9258], ["O", 0.4898, 0.8805, 0.9271], ["O", 0.6331, 0.6584, 0.9196], ["B", 0.4445, 0.7848, 0.8676], ["O", 0.0815, 0.0825, 0.9026], ["O", 0.618, 0.3023, 0.9611], ["B", 0.1031, 0.6096, 0.9008], ["O", 0.9138, 0.8601, 0.9191], ["B", 0.2824, 0.3433, 0.7445], ["B", 0.7972, 0.9332, 0.6501], ["B", 0.7175, 0.3174, 0.8539], ["O", 0.5288, 0.5782, 0.7061], ["O", 0.9589, 0.4645, 0.9627], ["B", 0.707, 0.013, 0.7407], ["B", 0.1499, 0.8178, 0.9346], ["B", 0.2644, 0.5427, 0.8512], ["O", 0.1243, 0.3032, 0.6391], ["O", 0.326, 0.7079, 0.7515], ["O", 0.3122, 0.4601, 0.9228], ["O", 0.8619, 0.3859, 0.7289], ["O", 0.2931, 0.4242, 0.7217], ["B", 0.901, 0.852, 0.9493], ["B", 0.0774, 0.3959, 0.65], ["B", 0.8548, 0.731, 0.8476], ["B", 0.8508, 0.3044, 0.8113], ["O", 0.2453, 0.0041, 0.7578], ["O", 0.7949, 0.3354, 0.9275], ["B", 0.0301, 0.2723, 0.6945], ["O", 0.1655, 0.468, 0.8309], ["O", 0.3946, 0.2083, 0.7839], ["B", 0.1403, 0.2114, 0.6582], ["B", 0.804, 0.6084, 0.7497], ["O", 0.9556, 0.9843, 0.9611], ["B", 0.5282, 0.6448, 0.7832], ["O", 0.0958, 0.201, 0.6852], ["O", 0.3193, 0.593, 0.9619], ["O", 0.7703, 0.0328, 0.9044], ["O", 0.8056, 0.811, 0.8576], ["B", 0.6477, 0.3216, 0.6841], ["Sc", 0.1904, 0.2313, 0.8712], ["B", 0.5608, 0.9145, 0.9523], ["B", 0.3227, 0.1365, 0.6558], ["O", 0.6059, 0.8226, 0.9609], ["B", 0.9858, 0.6856, 0.6477], ["O", 0.6588, 0.907, 0.7216], ["O", 0.9215, 0.9732, 0.6374], ["O", 0.1031, 0.5651, 0.7303], ["O", 0.4166, 0.1629, 0.635], ["B", 0.0591, 0.9612, 0.9138], ["O", 0.0035, 0.5339, 0.8807], ["O", 0.5907, 0.2292, 0.8682], ["O", 0.6937, 0.4847, 0.9265], ["O", 0.1743, 0.3366, 0.9627], ["O", 0.4883, 0.9361, 0.6366], ["O", 0.4151, 0.6878, 0.6373], ["O", 0.2756, 0.4584, 0.8722], ["O", 0.2567, 0.3751, 0.7713], ["B", 0.8544, 0.2597, 0.7276], ["B", 0.2113, 0.6952, 0.7368], ["B", 0.7649, 0.2618, 0.6489], ["O", 0.8479, 0.7289, 0.9625], ["O", 0.7008, 0.2371, 0.6747], ["O", 0.6682, 0.8615, 0.6352], ["O", 0.8178, 0.2115, 0.7894], ["O", 0.1807, 0.8022, 0.9615], ["O", 0.9496, 0.5804, 0.6669], ["O", 0.0915, 0.4954, 0.6323], ["B", 0.7957, 0.0775, 0.79], ["O", 0.3602, 0.2116, 0.8717], ["B", 0.2078, 0.4495, 0.9006], ["O", 0.0407, 0.1218, 0.8449], ["B", 0.2055, 0.2924, 0.7952], ["O", 0.5208, 0.7412, 0.8839], ["B", 0.6583, 0.9018, 0.6923], ["B", 0.6259, 0.5547, 0.9369], ["O", 0.5823, 0.0259, 0.9678], ["O", 0.7808, 0.3837, 0.6343], ["B", 0.9084, 0.5631, 0.8685], ["O", 0.3332, 0.6843, 0.8515], ["O", 0.3656, 0.1514, 0.9627], ["O", 0.466, 0.4989, 0.6376], ["O", 0.1794, 0.6053, 0.7903], ["B", 0.2642, 0.4586, 0.9505], ["O", 0.2966, 0.2992, 0.8168], ["O", 0.2899, 0.2238, 0.7406], ["O", 0.5012, 0.1453, 0.9229], ["O", 0.8373, 0.6812, 0.8203], ["O", 0.7554, 0.574, 0.7769], ["B", 0.5219, 0.8422, 0.6481], ["O", 0.8469, 0.037, 0.8126]]}, "structure_after_r2scan": {"lattice_angstrom": [[9.567, 5.524, 0.0], [-9.567, 5.524, 0.0], [0.0, 0.0, 46.864]], "sites_fractional": [["Ga", 0.0096, 0.4992, 0.5977], ["Ga", 0.1612, 0.8315, 0.5996], ["Ga", 0.9906, 0.9977, 0.6003], ["Ga", 0.1635, 0.3298, 0.5975], ["Ga", 0.3386, 0.6697, 0.5991], ["Ga", 0.3431, 0.1682, 0.5997], ["Ga", 0.4985, 0.5024, 0.599], ["Ga", 0.6673, 0.8372, 0.5959], ["Ga", 0.496, 0.9939, 0.6002], ["Ga", 0.6771, 0.3405, 0.5977], ["Ga", 0.8343, 0.6661, 0.597], ["Ga", 0.8283, 0.1675, 0.5981], ["N", 0.1726, 0.6715, 0.5852], ["N", 0.3301, 0.9955, 0.5858], ["N", 0.1682, 0.1631, 0.5869], ["N", 0.3293, 0.498, 0.5852], ["N", 0.5001, 0.8319, 0.5831], ["N", 0.5075, 0.3404, 0.5857], ["N", 0.6672, 0.6673, 0.5854], ["N", 0.8325, 0.0053, 0.5837], ["N", 0.6601, 0.166, 0.5854], ["N", 0.8433, 0.5046, 0.5836], ["N", 0.9972, 0.8365, 0.5851], ["N", 0.9977, 0.3281, 0.5838], ["Ga", 0.1683, 0.6681, 0.5436], ["Ga", 0.3329, 0.9987, 0.5441], ["Ga", 0.1666, 0.1654, 0.5442], ["Ga", 0.3326, 0.5003, 0.5434], ["Ga", 0.4995, 0.8334, 0.5427], ["Ga", 0.5011, 0.3343, 0.5437], ["Ga", 0.6666, 0.6666, 0.5433], ["Ga", 0.8339, 0.0014, 0.5428], ["Ga", 0.6651, 0.1658, 0.5436], ["Ga", 0.835, 0.5006, 0.5426], ["Ga", 0.0002, 0.8345, 0.5435], ["Ga", 0.9994, 0.3324, 0.5428], ["N", 0.0, 0.5, 0.5296], ["N", 0.1667, 0.8333, 0.5296], ["N", 0.0, 0.0, 0.5296], ["N", 0.1667, 0.3333, 0.5296], ["N", 0.3333, 0.6667, 0.5296], ["N", 0.3333, 0.1667, 0.5296], ["N", 0.5, 0.5, 0.5296], ["N", 0.6667, 0.8333, 0.5296], ["N", 0.5, 0.0, 0.5296], ["N", 0.6667, 0.3333, 0.5296], ["N", 0.8333, 0.6667, 0.5296], ["N", 0.8333, 0.1667, 0.5296], ["Ga", 0.0, 0.5, 0.4879], ["Ga", 0.1667, 0.8333, 0.4879], ["Ga", 0.0, 0.0, 0.4879], ["Ga", 0.1667, 0.3333, 0.4879], ["Ga", 0.3333, 0.6667, 0.4879], ["Ga", 0.3333, 0.1667, 0.4879], ["Ga", 0.5, 0.5, 0.4879], ["Ga", 0.6667, 0.8333, 0.4879], ["Ga", 0.5, 0.0, 0.4879], ["Ga", 0.6667, 0.3333, 0.4879], ["Ga", 0.8333, 0.6667, 0.4879], ["Ga", 0.8333, 0.1667, 0.4879], ["N", 0.1667, 0.6667, 0.4742], ["N", 0.3333, 1.0, 0.4742], ["N", 0.1667, 0.1667, 0.4742], ["N", 0.3333, 0.5, 0.4742], ["N", 0.5, 0.8333, 0.4742], ["N", 0.5, 0.3333, 0.4742], ["N", 0.6667, 0.6667, 0.4742], ["N", 0.8333, 1.0, 0.4742], ["N", 0.6667, 0.1667, 0.4742], ["N", 0.8333, 0.5, 0.4742], ["N", 0.0, 0.8333, 0.4742], ["N", 1.0, 0.3333, 0.4742], ["Ga", 0.1667, 0.6667, 0.4324], ["Ga", 0.3333, 1.0, 0.4324], ["Ga", 0.1667, 0.1667, 0.4324], ["Ga", 0.3333, 0.5, 0.4324], ["Ga", 0.5, 0.8333, 0.4324], ["Ga", 0.5, 0.3333, 0.4324], ["Ga", 0.6667, 0.6667, 0.4324], ["Ga", 0.8333, 1.0, 0.4324], ["Ga", 0.6667, 0.1667, 0.4324], ["Ga", 0.8333, 0.5, 0.4324], ["Ga", 0.0, 0.8333, 0.4324], ["Ga", 1.0, 0.3333, 0.4324], ["N", 0.0, 0.5, 0.4188], ["N", 0.1667, 0.8333, 0.4188], ["N", 0.0, 0.0, 0.4188], ["N", 0.1667, 0.3333, 0.4188], ["N", 0.3333, 0.6667, 0.4188], ["N", 0.3333, 0.1667, 0.4188], ["N", 0.5, 0.5, 0.4188], ["N", 0.6667, 0.8333, 0.4188], ["N", 0.5, 0.0, 0.4188], ["N", 0.6667, 0.3333, 0.4188], ["N", 0.8333, 0.6667, 0.4188], ["N", 0.8333, 0.1667, 0.4188], ["Ga", 0.0, 0.5, 0.377], ["Ga", 0.1667, 0.8333, 0.377], ["Ga", 0.0, 0.0, 0.377], ["Ga", 0.1667, 0.3333, 0.377], ["Ga", 0.3333, 0.6667, 0.377], ["Ga", 0.3333, 0.1667, 0.377], ["Ga", 0.5, 0.5, 0.377], ["Ga", 0.6667, 0.8333, 0.377], ["Ga", 0.5, 0.0, 0.377], ["Ga", 0.6667, 0.3333, 0.377], ["Ga", 0.8333, 0.6667, 0.377], ["Ga", 0.8333, 0.1667, 0.377], ["N", 0.1667, 0.6667, 0.3634], ["N", 0.3333, 1.0, 0.3634], ["N", 0.1667, 0.1667, 0.3634], ["N", 0.3333, 0.5, 0.3634], ["N", 0.5, 0.8333, 0.3634], ["N", 0.5, 0.3333, 0.3634], ["N", 0.6667, 0.6667, 0.3634], ["N", 0.8333, 1.0, 0.3634], ["N", 0.6667, 0.1667, 0.3634], ["N", 0.8333, 0.5, 0.3634], ["N", 0.0, 0.8333, 0.3634], ["N", 1.0, 0.3333, 0.3634], ["H", 0.3333, 1.0, 0.3416], ["H", 0.1667, 0.1667, 0.3416], ["H", 0.3333, 0.5, 0.3416], ["H", 0.5, 0.8333, 0.3416], ["H", 0.6667, 0.6667, 0.3416], ["H", 0.6667, 0.1667, 0.3416], ["H", 0.8333, 0.5, 0.3416], ["H", 0.0, 0.8333, 0.3416], ["H", 1.0, 0.3333, 0.3416], ["Ga", 0.9978, 0.4968, 0.0006], ["Ga", 0.1713, 0.8318, 0.9993], ["Ga", 0.9964, 0.9987, 0.0003], ["Ga", 0.1667, 0.3313, 0.0018], ["Ga", 0.3285, 0.6548, 0.0002], ["Ga", 0.3362, 0.165, 0.9999], ["Ga", 0.507, 0.5016, 0.999], ["Ga", 0.6589, 0.8311, 0.9998], ["Ga", 0.5054, 0.0015, 0.003], ["Ga", 0.663, 0.3335, 0.0013], ["Ga", 0.8369, 0.6759, 0.0002], ["Ga", 0.8336, 0.1694, 0.9988], ["N", 0.1653, 0.6614, 0.0134], ["N", 0.3355, 0.998, 0.014], ["N", 0.1665, 0.1625, 0.0129], ["N", 0.3382, 0.4951, 0.0144], ["N", 0.4914, 0.8254, 0.0145], ["N", 0.499, 0.3341, 0.0142], ["N", 0.668, 0.6705, 0.0137], ["N", 0.828, 0.0001, 0.0127], ["N", 0.6726, 0.1742, 0.0149], ["N", 0.8309, 0.5041, 0.0127], ["N", 0.0068, 0.8373, 0.0137], ["N", 0.0001, 0.3315, 0.0146], ["Ga", 0.1669, 0.6661, 0.0551], ["Ga", 0.3331, 0.9994, 0.0554], ["Ga", 0.1669, 0.1659, 0.0551], ["Ga", 0.3348, 0.4997, 0.0555], ["Ga", 0.4985, 0.8315, 0.0557], ["Ga", 0.4995, 0.3339, 0.0555], ["Ga", 0.6664, 0.667, 0.0552], ["Ga", 0.8321, 0.0003, 0.0549], ["Ga", 0.6685, 0.1683, 0.056], ["Ga", 0.8328, 0.5008, 0.055], ["Ga", 0.0014, 0.834, 0.0553], ["Ga", 0.9997, 0.3329, 0.0556], ["N", 0.0, 0.5, 0.0691], ["N", 0.1667, 0.8333, 0.0691], ["N", 0.0, 0.0, 0.0691], ["N", 0.1667, 0.3333, 0.0691], ["N", 0.3333, 0.6667, 0.0691], ["N", 0.3333, 0.1667, 0.0691], ["N", 0.5, 0.5, 0.0691], ["N", 0.6667, 0.8333, 0.0691], ["N", 0.5, 0.0, 0.0691], ["N", 0.6667, 0.3333, 0.0691], ["N", 0.8333, 0.6667, 0.0691], ["N", 0.8333, 0.1667, 0.0691], ["Ga", 0.0, 0.5, 0.1108], ["Ga", 0.1667, 0.8333, 0.1108], ["Ga", 0.0, 0.0, 0.1108], ["Ga", 0.1667, 0.3333, 0.1108], ["Ga", 0.3333, 0.6667, 0.1108], ["Ga", 0.3333, 0.1667, 0.1108], ["Ga", 0.5, 0.5, 0.1108], ["Ga", 0.6667, 0.8333, 0.1108], ["Ga", 0.5, 0.0, 0.1108], ["Ga", 0.6667, 0.3333, 0.1108], ["Ga", 0.8333, 0.6667, 0.1108], ["Ga", 0.8333, 0.1667, 0.1108], ["N", 0.1667, 0.6667, 0.1245], ["N", 0.3333, 1.0, 0.1245], ["N", 0.1667, 0.1667, 0.1245], ["N", 0.3333, 0.5, 0.1245], ["N", 0.5, 0.8333, 0.1245], ["N", 0.5, 0.3333, 0.1245], ["N", 0.6667, 0.6667, 0.1245], ["N", 0.8333, 1.0, 0.1245], ["N", 0.6667, 0.1667, 0.1245], ["N", 0.8333, 0.5, 0.1245], ["N", 0.0, 0.8333, 0.1245], ["N", 1.0, 0.3333, 0.1245], ["Ga", 0.1667, 0.6667, 0.1663], ["Ga", 0.3333, 1.0, 0.1663], ["Ga", 0.1667, 0.1667, 0.1663], ["Ga", 0.3333, 0.5, 0.1663], ["Ga", 0.5, 0.8333, 0.1663], ["Ga", 0.5, 0.3333, 0.1663], ["Ga", 0.6667, 0.6667, 0.1663], ["Ga", 0.8333, 1.0, 0.1663], ["Ga", 0.6667, 0.1667, 0.1663], ["Ga", 0.8333, 0.5, 0.1663], ["Ga", 0.0, 0.8333, 0.1663], ["Ga", 1.0, 0.3333, 0.1663], ["N", 0.0, 0.5, 0.1799], ["N", 0.1667, 0.8333, 0.1799], ["N", 0.0, 0.0, 0.1799], ["N", 0.1667, 0.3333, 0.1799], ["N", 0.3333, 0.6667, 0.1799], ["N", 0.3333, 0.1667, 0.1799], ["N", 0.5, 0.5, 0.1799], ["N", 0.6667, 0.8333, 0.1799], ["N", 0.5, 0.0, 0.1799], ["N", 0.6667, 0.3333, 0.1799], ["N", 0.8333, 0.6667, 0.1799], ["N", 0.8333, 0.1667, 0.1799], ["Ga", 0.0, 0.5, 0.2217], ["Ga", 0.1667, 0.8333, 0.2217], ["Ga", 0.0, 0.0, 0.2217], ["Ga", 0.1667, 0.3333, 0.2217], ["Ga", 0.3333, 0.6667, 0.2217], ["Ga", 0.3333, 0.1667, 0.2217], ["Ga", 0.5, 0.5, 0.2217], ["Ga", 0.6667, 0.8333, 0.2217], ["Ga", 0.5, 0.0, 0.2217], ["Ga", 0.6667, 0.3333, 0.2217], ["Ga", 0.8333, 0.6667, 0.2217], ["Ga", 0.8333, 0.1667, 0.2217], ["N", 0.1667, 0.6667, 0.2353], ["N", 0.3333, 1.0, 0.2353], ["N", 0.1667, 0.1667, 0.2353], ["N", 0.3333, 0.5, 0.2353], ["N", 0.5, 0.8333, 0.2353], ["N", 0.5, 0.3333, 0.2353], ["N", 0.6667, 0.6667, 0.2353], ["N", 0.8333, 1.0, 0.2353], ["N", 0.6667, 0.1667, 0.2353], ["N", 0.8333, 0.5, 0.2353], ["N", 0.0, 0.8333, 0.2353], ["N", 1.0, 0.3333, 0.2353], ["H", 0.3333, 1.0, 0.2571], ["H", 0.1667, 0.1667, 0.2571], ["H", 0.3333, 0.5, 0.2571], ["H", 0.5, 0.8333, 0.2571], ["H", 0.6667, 0.6667, 0.2571], ["H", 0.6667, 0.1667, 0.2571], ["H", 0.8333, 0.5, 0.2571], ["H", 0.0, 0.8333, 0.2571], ["H", 1.0, 0.3333, 0.2571], ["O", 0.7433, 0.9902, 0.768], ["O", 0.7548, 0.6816, 0.729], ["O", 0.419, 0.0484, 0.724], ["O", 0.8766, 0.2137, 0.9586], ["O", 0.8476, 0.643, 0.6366], ["B", 0.8804, 0.3366, 0.95], ["O", 0.098, 0.707, 0.9153], ["O", 0.5442, 0.517, 0.9601], ["O", 0.207, 0.5753, 0.906], ["O", 0.8146, 0.1881, 0.637], ["O", 0.337, 0.106, 0.6832], ["B", 0.0072, 0.122, 0.8187], ["B", 0.2909, 0.9503, 0.7346], ["O", 0.0872, 0.3157, 0.9018], ["O", 0.6384, 0.6674, 0.8024], ["B", 0.4021, 0.5192, 0.7022], ["O", 0.7861, 0.4553, 0.8589], ["B", 0.3203, 0.6637, 0.7793], ["Sc", 0.5861, 0.0522, 0.8987], ["B", 0.9712, 0.5317, 0.7324], ["O", 0.4795, 0.9172, 0.8688], ["O", 0.5447, 0.6327, 0.7549], ["O", 0.2175, 0.1592, 0.6478], ["O", 0.1089, 0.7942, 0.6376], ["O", 0.7421, 0.1512, 0.7343], ["B", 0.4836, 0.185, 0.9478], ["Sc", 0.9593, 0.1461, 0.9236], ["B", 0.4818, 0.2328, 0.8577], ["B", 0.3978, 0.2544, 0.8106], ["Sc", 0.7382, 0.8331, 0.8918], ["O", 0.9394, 0.696, 0.8649], ["O", 0.5508, 0.2745, 0.7042], ["B", 0.7549, 0.6552, 0.7983], ["B", 0.6165, 0.641, 0.7309], ["O", 0.775, 0.2581, 0.8349], ["O", 0.0895, 0.209, 0.7962], ["O", 0.4981, 0.2632, 0.8286], ["O", 0.1606, 0.9355, 0.9244], ["O", 0.4307, 0.6688, 0.7936], ["O", 0.79, 0.9605, 0.6788], ["B", 0.3005, 0.1363, 0.7612], ["B", 0.4189, 0.574, 0.6508], ["O", 0.0326, 0.3777, 0.6771], ["O", 0.932, 0.6285, 0.7365], ["O", 0.976, 0.2524, 0.7207], ["O", 0.9719, 0.4408, 0.8094], ["O", 0.3499, 0.5296, 0.6763], ["O", 0.5393, 0.845, 0.6781], ["B", 0.7044, 0.374, 0.9367], ["O", 0.7052, 0.4617, 0.6752], ["B", 0.1145, 0.5095, 0.8103], ["O", 0.2235, 0.8153, 0.7261], ["B", 0.8149, 0.5145, 0.6559], ["B", 0.4385, 0.1423, 0.7035], ["Sc", 0.4655, 0.6768, 0.9261], ["O", 0.4927, 0.8782, 0.9271], ["O", 0.6391, 0.6587, 0.9194], ["B", 0.4478, 0.7829, 0.8679], ["O", 0.0866, 0.0821, 0.903], ["O", 0.6205, 0.3012, 0.961], ["B", 0.1041, 0.606, 0.9005], ["O", 0.917, 0.8594, 0.919], ["B", 0.2973, 0.3509, 0.7453], ["B", 0.8016, 0.9396, 0.6504], ["B", 0.7261, 0.3172, 0.8536], ["O", 0.5426, 0.5984, 0.7059], ["O", 0.9549, 0.4606, 0.9629], ["B", 0.7171, 0.0201, 0.741], ["B", 0.1491, 0.812, 0.9346], ["B", 0.2708, 0.5407, 0.8512], ["O", 0.129, 0.3078, 0.6393], ["O", 0.3332, 0.7163, 0.7525], ["O", 0.3152, 0.4596, 0.9229], ["O", 0.868, 0.394, 0.7301], ["O", 0.3117, 0.4309, 0.7222], ["B", 0.9031, 0.8509, 0.9491], ["B", 0.0821, 0.4006, 0.6501], ["B", 0.8643, 0.7356, 0.847], ["B", 0.8638, 0.307, 0.8118], ["O", 0.2344, 0.9964, 0.7548], ["O", 0.7949, 0.3305, 0.9273], ["B", 0.0387, 0.2818, 0.6951], ["O", 0.1762, 0.4658, 0.8302], ["O", 0.373, 0.1798, 0.7861], ["B", 0.1477, 0.2185, 0.6588], ["B", 0.8214, 0.6362, 0.7469], ["O", 0.9588, 0.9832, 0.961], ["B", 0.5416, 0.659, 0.7831], ["O", 0.1045, 0.2104, 0.6859], ["O", 0.3204, 0.5931, 0.9618], ["O", 0.7737, 0.0309, 0.9043], ["O", 0.8153, 0.8158, 0.8572], ["B", 0.6568, 0.3303, 0.6852], ["Sc", 0.2013, 0.2315, 0.8721], ["B", 0.563, 0.9127, 0.9523], ["B", 0.3313, 0.1445, 0.6562], ["O", 0.6088, 0.8214, 0.961], ["B", 0.9906, 0.6911, 0.6479], ["O", 0.6618, 0.9145, 0.7217], ["O", 0.9262, 0.9802, 0.6376], ["O", 0.1094, 0.5691, 0.7319], ["O", 0.4215, 0.1668, 0.6349], ["B", 0.0625, 0.9595, 0.9138], ["O", 0.0066, 0.5321, 0.8799], ["O", 0.6009, 0.2283, 0.8684], ["O", 0.6964, 0.4829, 0.9264], ["O", 0.1741, 0.3369, 0.9626], ["O", 0.4915, 0.9393, 0.6366], ["O", 0.4206, 0.6909, 0.6372], ["O", 0.2804, 0.4564, 0.8723], ["O", 0.2778, 0.3889, 0.772], ["B", 0.8639, 0.2692, 0.7286], ["B", 0.2199, 0.7, 0.7368], ["B", 0.7696, 0.2678, 0.6494], ["O", 0.8477, 0.7277, 0.9623], ["O", 0.709, 0.2452, 0.6755], ["O", 0.6726, 0.8664, 0.6354], ["O", 0.8355, 0.2153, 0.7899], ["O", 0.1815, 0.8001, 0.9617], ["O", 0.9554, 0.586, 0.667], ["O", 0.0953, 0.4986, 0.632], ["B", 0.814, 0.0818, 0.7897], ["O", 0.3707, 0.2117, 0.8724], ["B", 0.2114, 0.4489, 0.9005], ["O", 0.0599, 0.1243, 0.8443], ["B", 0.2262, 0.3054, 0.7958], ["O", 0.5238, 0.7385, 0.8841], ["B", 0.6621, 0.9084, 0.6925], ["B", 0.6304, 0.5546, 0.9367], ["O", 0.584, 0.0238, 0.9678], ["O", 0.7838, 0.3885, 0.6347], ["B", 0.9126, 0.563, 0.8677], ["O", 0.3362, 0.6821, 0.8519], ["O", 0.3673, 0.1519, 0.9623], ["O", 0.4696, 0.5011, 0.6375], ["O", 0.19, 0.6135, 0.7916], ["B", 0.265, 0.4587, 0.9504], ["O", 0.3179, 0.3144, 0.8173], ["O", 0.2957, 0.2266, 0.7418], ["O", 0.5052, 0.145, 0.9228], ["O", 0.8506, 0.6896, 0.8194], ["O", 0.7788, 0.5997, 0.7744], ["B", 0.526, 0.8461, 0.6483], ["O", 0.8691, 0.0405, 0.8113]]}, "definitions": "The barrier for holes is the channel's valence edge less the insulator's, and that for electrons is the insulator's conduction edge less the channel's. By our own rule, the glass's valence edge passes over one filled level for every 20 anions, which in oxides usually puts it 0.2 to 0.7 eV under the highest, and with nitrogen can put it further. Its conduction edge passes over up to as many empty levels that are spread over fewer than ten atoms.", "run_times": ["r²SCAN and HSE06 on the channel's crystal (4 atoms): 11 s on 16 vCPUs (Intel Xeon).", "melt, quench and vibrations of the glass with PET-MAD, 6 runs (125 atoms): 2,809 to 3,180 s each on 4 vCPUs (AMD EPYC).", "r²SCAN relaxation of the glass in the DFT code, 6 runs (125 atoms): 286 to 665 s each on 16 vCPUs (AMD EPYC, Intel Xeon).", "levels of the glass in the DFT code, once with HSE06 and twice with dielectric-dependent PBE0, 6 runs (125 atoms): 244 to 574 s each on 16 vCPUs (AMD EPYC, Intel Xeon).", "melt and quench of the insulator on the channel with PET-MAD, 10 runs (312 atoms): 1,058 to 1,781 s each on 16 vCPUs (AMD EPYC).", "r²SCAN relaxation of the stack in the DFT code, 10 runs (402 atoms): 544 to 1,345 s each on 16 vCPUs (Intel Xeon)."]}